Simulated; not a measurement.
{"formula": "Mg2TeSe", "space_group": "P3m1", "property": "point defect", "of": {"defect": "Mn on Mg's site", "site": ["Mg", "1b", "1/3", "2/3", 0.4598]}, "method": {"name": "r²SCAN+rVV10 supercell at one k-point, searched from several starting structures in PBEsol, corrected for its size, and set against HSE06's band edges", "program": "VASP 6.6.1, with our DFT code for the band edges and the permittivity, and pydefect 0.10.1 for the correction", "known_error": "Twenty-nine levels of Ti to Cu, nearly all in tetrahedral semiconductors, were 0.2 eV from measured ones on average, but both in gaps of over 3.5 eV were 0.8 too high; formation energies were 0.5 eV off for Schottky and Frenkel pairs, nearly all in halides, and a like calculation of neutral oxygen vacancies was 0.8 eV off."}, "notes": ["Charges from +3 to −1 were calculated, in a supercell of 48 atoms whose images lie 11.3 Å apart. There, at one mean-value k-point, away from Γ, VASP relaxed 30 defect structures with PBEsol, and then, with r²SCAN+rVV10, the best at each charge that the defect held. A relaxation stops, often at its first step in the second functional, once it is predicted to gain under 4 meV more in the first or 8 meV in the second, and that gain is counted. One that runs out of steps may have up to 50 meV left. The size correction (after Kumagai and Oba) uses a static permittivity of 7.0 to 7.5 by axis. Of two sites it is on the one that is lowest at a charge of +3, by 1.15 eV in PBEsol. Its other charges were started only there, and on another site its levels may differ.", "Where Mn has a partly filled d or f shell, its levels are less sure, since r²SCAN misplaces such a shell.", "The remaining notes are on the crystal's structure and ground state.", "The gap in r²SCAN+rVV10 is typically 20 to 30% too narrow, by our tests.", "With spin–orbit coupling a gap in r²SCAN+rVV10 is usually too narrow, so it needn't be nearer the real one than the gap without."], "caution": "Some of these results are doubtful; see the notes after them.", "structure": {"cell": {"a": 4.38, "c": 7.116}, "sites": [["Mg", "1a", 0, 0, 0], ["Mg", "1b", "1/3", "2/3", 0.4598], ["Te", "1a", 0, 0, 0.6073], ["Se", "1b", "1/3", "2/3", 0.0989]], "relaxed_in": "r²SCAN+rVV10", "starting_structure": "a calculated one from the Alexandria database"}, "values": {"host_band_gap_eV": 2.67, "stable_charges": [1, 0], "transition_levels": [{"charges": "+1/0", "above_valence_band_eV": 0.21, "below_conduction_band_eV": 2.45}], "formation_energy_with_fermi_level_at_valence_band_top_eV": {"+2": 0.56, "+1": -0.11, "0": 0.1, "-1": 3.5}, "formation_energy_with_fermi_level_in_mid_gap_eV": 0.1, "growth_for_these_energies": {"favours_the_defect": "most", "chemical_potentials_from_elements_at_0_K_eV": {"Mn": 0.0, "Mg": -0.92}, "in_equilibrium_with": ["the phases into which the crystal would decompose, in its place", "solid MgTe from the Materials Project", "solid MnTe from our own calculations"]}, "unpaired_electrons": {"+1": 4, "0": 5}, "capture_of_a_carrier": {"charge_before": 1, "captures": "electron", "zero_phonon_line_eV": 2.45, "relaxation_energy_eV": 0.24, "mean_phonon_energy_meV": 29, "huang_rhys_factor": null, "classical_barrier_to_nonradiative_capture_eV": null, "emission_peak_if_radiative_eV": 2.22, "emission_width_at_300_K_eV": 0.27}}, "ground_state": {"method": "r²SCAN+rVV10", "program": "our DFT code", "energy_above_hull_meV_per_atom": 35, "magnetic_order": "none"}, "notes_on_the_results": {"notes": ["Aligned by the mean electrostatic potential, HSE06's valence-band top lies 0.28 eV below r²SCAN+rVV10's, and its conduction-band bottom 0.02 eV above r²SCAN+rVV10's, whose gap is 2.36 eV with the supercell's settings. These values leave out spin–orbit coupling, which narrows the ground state's gap by 0.26 eV. Unless it is said below, a deep level stays put while those edges move, so its depth changes by that edge's shift.", "At a charge of +1, with four unpaired electrons and 91% of the atoms' spin on one Mn, it has 1 Se at 2.50 Å and 3 Te at 2.69 Å, where Mg had 1 Se at 2.57 Å and 3 Te at 2.74 Å. At a charge of 0, with five unpaired electrons and 98% of the atoms' spin on one Mn, it has 1 Se at 2.54 Å and 3 Te at 2.73 Å, where Mg had 1 Se at 2.57 Å and 3 Te at 2.74 Å.", "These energies put the crystal 35 meV per atom above its competing phases of other formulas, so it is taken as level with them, which narrows the chemical potentials' range or fixes them.", "At a charge of +1 the defect can capture an electron from the conduction-band bottom, which frees 2.45 eV. The atoms then move, by 2.3 amu^½ Å in mass-weighted distance, and give 0.24 eV to phonons, so the emission peaks at 2.22 eV. Of that relaxation, 0.11 eV is the correction for the cell's size, mostly for the ions' polarisation beyond it. The motion and its forces are only those within the cell. By the forces that set off that motion, the phonons' mean energy is 29 meV. That makes the band 0.20 eV wide at half its height in the cold, and 0.27 eV at 300 K. The classical barrier to capture and the Huang–Rhys factor are too sensitive to the small forces that were left on the initial structure to be given. Any error in HSE06's gap passes into these energies. Stiff modes rule the phonons' mean energy, so a Huang–Rhys factor made from it would be a lower bound. This isn't the light of a transition within Mn's own d or f shells, which wasn't calculated. In our tests in GaN, this method's emission peaks were 0.15 to 0.9 eV too low.", "With the Fermi level at the valence-band top, the formation energy is 3.04 eV at a charge of +3. By these runs that charge is never stable, and in a larger cell the defect may not keep it.", "Elemental Mn is taken as antiferromagnetic, body-centred cubic δ-Mn. That came out below α-Mn, the real form at room temperature, in the collinear magnetic orders that we calculated. With the Fermi level less than 0.11 eV above the valence-band top its energy is below zero, so it would form until it had pushed the Fermi level back.", "At a charge of +2, where it isn't stable, the last carriers may be the band's own, which only so small a cell holds near the defect. The level (+1/0) lies inside r²SCAN's own valence band, and would leave the gap if it moved with that edge to HSE06's. Only the nearest neighbours are listed, so longer bonds may be left out. HSE06 often makes so wide a gap too narrow, by a few tenths of an eV or, in the widest, by over 2 eV, so levels may lie further from one edge or both than is given, and one just inside the true gap may be missed. The edges' error also passes into the formation energies of charged states, and of those with a shallow or localised carrier.", "The remaining notes are on the crystal's structure and ground state.", "Another structure of this formula, one from Alexandria in space group I-42d, lies 12 meV per atom below the crystal."]}, "run_times": {"this_property": ["Our DFT code, r²SCAN single point, 2 runs (4 atoms): 6 s (108 k-points) and 11 s (450 k-points) on 4 vCPUs (AMD EPYC).", "Our DFT code, r²SCAN single point with band energies, 2 runs (4 atoms, 108 k-points): 6 s (bands at 7 k-points) and 11 s (bands at 68 k-points) on 4 vCPUs (AMD EPYC).", "Our DFT code, HSE06 single point (4 atoms, 108 k-points): 12 s on 16 vCPUs (AMD EPYC).", "Our DFT code, r²SCAN single point with band energies (4 atoms, 196 k-points, bands at 4 k-points): 8 s on 4 vCPUs (Intel Xeon).", "Our DFT code, r²SCAN DFPT Γ-point phonons, permittivity and Born charges with their ground state (4 atoms, 144 k-points, further k-points of its own for the field's response): 42 s on 4 vCPUs (AMD EPYC).", "pydefect, finite-size charge corrections, 31 runs: 2 to 3 s each on 4 vCPUs, summing to 70 s.", "Its runs, timed or not, include those on the perfect crystal, and any on an element, but not those behind its hull of competing phases."]}}